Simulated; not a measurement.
{"formula": "CaHf(PO4)2", "space_group": "C2/m", "property": "Seebeck coefficient against doping and temperature", "of": {"carriers": "holes"}, "method": {"name": "Boltzmann equation at a constant relaxation time, on r²SCAN's bands with spin–orbit coupling", "program": "The DFT code and BoltzTraP2 26.3.1", "known_error": "In our only tests with gaps over 1 eV in r²SCAN, on three oxides and TiCoSb, whose gaps reach 2.2 eV, it fell short of all 14 measured coefficients, typically by a third."}, "notes": ["BoltzTraP2 interpolated the bands from 248 k-points that symmetry leaves distinct, and misses further points near the edges by about 1 meV.", "Each mass is that of one parabolic band with as many holes and the same conductivity or Seebeck coefficient.", "While one sign of carrier conducts, the coefficient depends on how the relaxation time changes with energy, and not on its length. The second set of values has scattering in proportion to the density of states, which in doped crystals missed measurements by more, nearly always falling short, and sometimes had the wrong sign.", "Doping only moves the Fermi level in the static crystal's bands, which is crude at 10²¹ per cm³. Phonon drag and polarons are left out, and whether the crystal can be so doped or so heated isn't calculated.", "The remaining notes are on the crystal's structure and ground state.", "The gap in r²SCAN is typically 20 to 30% too narrow, by our tests."], "caution": "Some of these results are doubtful; see the notes after them.", "values": {"net_doping_per_cm3": [1e+18, 1e+19, 1e+20, 1e+21], "seebeck_coefficient_microvolt_per_K": {"300 K": [761, 563, 364, 164], "600 K": [802, 604, 405, 203], "900 K": [823, 624, 426, 224]}, "seebeck_coefficient_with_scattering_by_density_of_states_microvolt_per_K": {"300 K": [771, 572, 375, 183], "600 K": [825, 627, 428, 228], "900 K": [840, 642, 443, 241]}, "seebeck_coefficient_by_axis_microvolt_per_K": {"best conducting": {"300 K": [768, 570, 371, 170], "600 K": [805, 607, 408, 206], "900 K": [822, 623, 424, 222]}, "second": {"300 K": [730, 531, 332, 132], "600 K": [781, 583, 385, 187], "900 K": [824, 626, 428, 232]}, "third": {"300 K": [733, 534, 335, 123], "600 K": [770, 572, 374, 174], "900 K": [879, 683, 486, 306]}}, "conductivity_over_relaxation_time_1e18_per_ohm_m_s": {"300 K": [0.0062, 0.062, 0.62, 6.0], "600 K": [0.0057, 0.057, 0.57, 5.5], "900 K": [0.0052, 0.052, 0.52, 5.1]}, "conductivity_over_relaxation_time_by_axis_1e18_per_ohm_m_s": {"best conducting": {"300 K": [0.015, 0.15, 1.5, 15], "600 K": [0.015, 0.15, 1.5, 14], "900 K": [0.014, 0.14, 1.4, 13]}, "second": {"300 K": [0.0028, 0.028, 0.28, 2.4], "600 K": [0.0021, 0.021, 0.2, 1.9], "900 K": [0.0018, 0.018, 0.18, 1.7]}, "third": {"300 K": [0.00041, 0.0041, 0.041, 0.36], "600 K": [0.00028, 0.0028, 0.028, 0.24], "900 K": [0.00026, 0.0026, 0.026, 0.25]}}, "fermi_level_below_the_valence_band_top_eV": {"300 K": [-0.18, -0.12, -0.06, 0.02], "600 K": [-0.39, -0.27, -0.15, -0.02], "900 K": [-0.61, -0.43, -0.25, -0.06]}, "conductivity_mass_in_electron_masses": {"300 K": [4.5, 4.5, 4.5, 4.7], "600 K": [5.0, 5.0, 5.0, 5.1], "900 K": [5.4, 5.4, 5.4, 5.5]}, "seebeck_mass_in_electron_masses": {"300 K": [8.0, 8.0, 7.9, 7.0], "600 K": [5.4, 5.4, 5.4, 4.9], "900 K": [4.3, 4.3, 4.2, 3.9]}, "highest_power_factor_over_relaxation_time_1e10_W_per_m_K2_s": {"300 K": 16, "600 K": 23, "900 K": 26}, "doping_at_that_power_factor_per_cm3": {"300 K": 8e+20, "600 K": 1e+21, "900 K": 1e+21}, "seebeck_coefficient_at_that_power_factor_microvolt_per_K": {"300 K": 181, "600 K": 203, "900 K": 224}, "gap_of_these_bands_eV": 4.96}, "structure": {"cell": {"a": 8.19, "b": 5.335, "c": 7.172, "beta": 89.69}, "sites": [["Ca", "2a", 0, 0, 0], ["Hf", "2c", 0, 0, 0.5], ["P", "4i", 0.3575, 0, 0.2641], ["O", "4i", 0.2396, 0, 0.4313], ["O", "4i", 0.2763, 0, 0.0777], ["O", "8j", 0.033, 0.2621, 0.7147]], "relaxed_in": "r²SCAN", "starting_structure": "a calculated one, made by putting other elements into a structure from the Materials Project or the Crystallography Open Database and relaxing it with the learned potential PET-OMat"}, "ground_state": {"method": "r²SCAN", "program": "dft", "energy_above_hull_meV_per_atom": 35, "magnetic_order": "none"}, "notes_on_the_results": {"notes": ["The bands have a gap of 4.96 eV, against a gap of 4.97 eV without spin–orbit coupling.", "Within 0.3 eV of their top, the valence bands have maxima at the zone-boundary point k = (1, 0, 0) (one valley). Here k is in the reciprocal axes of the conventional cell. Valleys with a barrier of under 15 meV between them count as one.", "The values without an axis are for grains of all orientations side by side. In so low a symmetry the axes are the conductivity's principal ones, which are found anew at each doping and temperature. It can conduct under 5% as well along the third as it does at best, so the coefficient there is of little use.", "The highest power factor is sought among the dopings of 10¹⁷ to 10²¹ per cm³ that give the coefficient the carriers' own sign, and leave the Fermi level within 0.5 eV of the gap. At 600 and 900 K it is still rising at one of those limits.", "The remaining notes are on the crystal's structure and ground state.", "The crystal lies 35 meV per atom above another structure of this formula, one built by analogy with a form of CaZrP₂O₈, in space group Pnma."]}, "run_times": {"this_property": ["r²SCAN+SOC single point with band energies, 2 runs (12 atoms, 60 k-points): 18 s (bands at 208 k-points) and 22 s (bands at 72 k-points) on 16 vCPUs.", "BoltzTraP2, band interpolation and Boltzmann transport (12 atoms, 9 bands, 248 irreducible k-points): 6 s on 4 vCPUs (AMD EPYC).", "BoltzTraP2, band interpolation and search for valleys (12 atoms, 9 bands, 248 irreducible k-points): 2 s on 4 vCPUs (AMD EPYC).", "Together these used 11 vCPU-minutes."]}}